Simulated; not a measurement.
{"formula": "Cs2Rb2ZnP2", "space_group": "R-3m", "property": "spin–orbit splittings at the band edges", "method": {"name": "r²SCAN with spin–orbit coupling", "program": "dft", "known_error": "In our tests on 11 semiconductors with no atom heavier than tellurium, r²SCAN's split-off energies were typically 5% under the measured ones (in Carrier and Wei, arXiv:cond-mat/0403409), while its gaps are usually too narrow, and its spin splittings have had only one test against measurement (Sakano et al., arXiv:1205.3005)."}, "notes": ["The bands, and so the gap, were made self-consistent with spin–orbit coupling, with no atom moved.", "The crystal has an inversion, which with time reversal keeps every level twofold, so no band's spins are split.", "Coordinates of k are in the reciprocal axes of the conventional cell."], "caution": "The crystal's structure or ground state is in some doubt; see the notes after the results.", "structure": {"cell": {"a": 5.901, "c": 27.734}, "sites": [["Cs", "6c", 0, 0, 0.2074], ["Rb", "6c", 0, 0, 0.3771], ["Zn", "3a", 0, 0, 0], ["P", "6c", 0, 0, 0.079]], "relaxed_in": "r²SCAN+rVV10", "starting_structure": "a calculated one, made by putting other elements into a structure from the Materials Project or the Crystallography Open Database and relaxing it with the learned potential PET-OMat"}, "values": {"r²SCAN_gap_without_the_coupling_eV": 1.13, "r²SCAN_gap_with_the_coupling_eV": 1.13, "valence_top_at": "zone-boundary point k = (0.5, 0, 0.5)", "conduction_bottom_at": "Γ", "valence_spin_splitting_meV": 0, "valence_spin_splitting_coefficient_α_eV_Å": 0, "conduction_spin_splitting_meV": 0, "conduction_spin_splitting_coefficient_α_eV_Å": 0}, "ground_state": {"method": "r²SCAN+rVV10", "program": "dft", "energy_above_hull_meV_per_atom": 2, "magnetic_order": "none"}, "notes_on_the_results": {"notes": ["Without the coupling, neither edge is a threefold level that lies clear of the other bands, so no split-off energy is given.", "The remaining notes are on the crystal's structure and ground state.", "At its size, the gap in r²SCAN+rVV10 is typically 20 to 40% too narrow, by our tests, and can be under half the real one."]}, "run_times": {"this_property": ["r²SCAN single point, 2 runs (7 atoms): 3 s (32 k-points) and 15 s (196 k-points) on 4 vCPUs.", "r²SCAN single point with band energies, 2 runs (7 atoms, 32 k-points): 5 s (bands at 19 k-points) and 20 s (bands at 40 k-points) on 4 vCPUs.", "r²SCAN+SOC single point with band energies (7 atoms, 32 k-points, with a search for the band edges over many further k-points): 12 s on 16 vCPUs (Intel Xeon).", "Together these used 6.1 vCPU-minutes."]}}